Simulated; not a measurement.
{"formula": "SrNi5Si2", "space_group": "Immm", "property": "relaxed structure and formation energy", "method": {"name": "r²SCAN", "program": "dft", "known_error": "On alloys and other crystals with few anions or none in our tests, it missed measured formation enthalpies by 0.05 eV per atom and volumes by 1.5% on average. Its competing phases and elements may have used any of our builds. Put on one zero, their energies agreed within 0.13 meV per atom in nine of ten, but about one magnetic run in fifty ended in another state."}, "notes": ["A learned potential took the relaxation's first steps, and DFT finished it. No distortion of lower symmetry was looked for, except any that an order of spins or orbitals brings, so the crystal may be unstable against one.", "The hull is built from a list of measured and predicted phases of these elements, in the same method. Most of those were relaxed by a learned potential and then loosely by DFT, which in a few left the potential's cell as it was.", "In our tests the cohesive energies of 22 transition metals missed by 0.4 eV per atom on average, and a compound carries its elements' errors in proportion.", "The states at the Fermi level are averaged over about 0.1 eV.", "A label such as Ni1 counts that element's sites, in the structure's order.", "The formation energy is relative to fcc Sr (ferromagnetic in r²SCAN, unlike the real metal; the moments lower that metal by about 8 meV per Sr atom), ferromagnetic fcc Ni and diamond Si.", "Our list of phases has no other structure of this formula, so none was compared."], "structure": {"cell": {"a": 3.631, "b": 6.557, "c": 9.4}, "sites": [["Sr", "2a", 0, 0, 0], ["Ni", "2d", 0.5, 0, 0.5], ["Ni", "8l", 0, 0.1857, 0.3422], ["Si", "4j", 0.5, 0, 0.2635]], "relaxed_in": "r²SCAN", "before_relaxation": {"source": "a calculated one from the Alexandria database", "space_group": "Immm", "cell": {"a": 3.653, "b": 6.617, "c": 9.474}, "sites": [["Sr", "2a", 0, 0, 0], ["Ni", "2d", 0.5, 0, 0.5], ["Ni", "8l", 0, 0.1863, 0.3438], ["Si", "4j", 0.5, 0, 0.2625]]}}, "values": {"formation_energy_eV_per_atom": -0.393, "energy_above_hull_meV_per_atom": 79, "cohesive_energy_eV_per_atom": 4.69, "band_gap_eV": 0.0, "states_at_fermi_level_per_eV_per_atom": 0.54, "unenhanced_sommerfeld_coefficient_mJ_per_K2_per_mol_of_atoms": 1.28, "density_g_per_cm3": 6.49, "volume_Å3_per_atom": 13.99, "magnetic_order": "none", "dimensions_of_bonding": 3, "is_polar": false, "nearest_neighbours_Å": {"Ni–Si": 2.22, "Sr–Si": 3.07}, "neighbours": {"Sr": "4 Si at 3.07 Å, 14 Ni (8 at 3.12, 2 at 3.28 and 4 at 3.44 Å) and 2 Sr at 3.63 Å", "Ni1": "2 Si at 2.22 Å (180° apart), 8 Ni at 2.64 Å and 2 Sr at 3.28 Å", "Ni2": "3 Si (1 at 2.29 and 2 at 2.31 Å), 6 Ni (5 at 2.44 to 2.65 and 1 at 2.97 Å) and 3 Sr (2 at 3.12 and 1 at 3.44 Å)", "Si": "7 Ni (1 at 2.22, 2 at 2.29 and 4 at 2.31 Å) and 2 Sr at 3.07 Å"}, "shortest_distances_of_other_pairs_Å": {"Si–Si": 3.63}, "lowest_mixture_of_other_formulas": [{"formula": "Ni3Si", "space_group": "Pm-3m", "share_of_atoms": 0.5, "formation_energy_eV_per_atom": -0.437, "structure_is_from": "the Materials Project"}, {"formula": "SrNi2Si", "space_group": "Pmmn", "share_of_atoms": 0.5, "formation_energy_eV_per_atom": -0.507, "structure_is_from": "OQMD"}], "energy_above_that_mixture_meV_per_atom": 79}, "notes_on_the_results": {"notes": ["No lower state came from starting with parallel or opposed spins."]}, "run_times": {"relaxation_and_ground_state": ["The learned potential PET-OMat, first guess at the structure, which DFT may not use (8 atoms): 11 s on 4 vCPUs (AMD EPYC).", "r²SCAN single point, 10 runs (8 atoms): from 8 s (288 k-points, light settings) to 25 s (288 k-points, spin-polarised, light settings) on 4 vCPUs (AMD EPYC), summing to 2.7 min.", "r²SCAN single point (16 atoms, 144 k-points, spin-polarised, light settings): 8 s on 16 vCPUs (AMD EPYC).", "r²SCAN relaxation (8 atoms, 320 k-points, 6 steps): 9 s on 16 vCPUs (AMD EPYC).", "r²SCAN single point with band energies (8 atoms, 432 k-points, bands at 323 k-points): 13 s on 16 vCPUs (AMD EPYC).", "Together these used 19 vCPU-minutes."]}}